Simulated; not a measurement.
{"formula": "K2PaF7", "space_group": "C2/c", "property": "relaxed structure and formation energy", "method": {"name": "r²SCAN", "program": "dft", "known_error": "On compounds of Pa to Cm in our tests, with or without rVV10, it missed over 50 measured formation enthalpies by 0.07 to 0.08 eV per atom and 147 volumes by 2.2% on average."}, "notes": ["A learned potential took the relaxation's first steps, and DFT finished it. No distortion of lower symmetry was looked for, except any that an order of spins or orbitals brings, so the crystal may be unstable against one.", "The values with spin–orbit coupling rest on a further run, with no atom moved. All the others leave it out. With Pa to Cm we haven't tested the coupling's effect on the formation energy against measurement, and it can differ much between functionals and between programs.", "The hull is built from a list of measured and predicted phases of these elements, in the same method. Most of those were relaxed by a learned potential and then loosely by DFT, which in a few left the potential's cell as it was.", "In our tests the cohesive energies of Th to Cm missed by up to 1 eV per atom.", "A label such as F1 counts that element's sites, in the structure's order.", "The formation energy is relative to bcc K, tetragonal Pa and F₂ molecules.", "Our list of phases has no other structure of this formula, so none was compared.", "Few compounds of Pa have been made, so a missing competing phase is likelier than usual.", "Protactinium has no stable isotope, so this crystal is radioactive.", "Where empty 5f levels set the gap, that in r²SCAN can be far narrower than a hybrid functional's, and we haven't tested it against measurement.", "With spin–orbit coupling a gap in r²SCAN is usually too narrow, so it needn't be nearer the real one than the gap without."], "values": {"formation_energy_eV_per_atom": -3.767, "energy_above_hull_meV_per_atom": 0, "cohesive_energy_eV_per_atom": 5.19, "band_gap_eV": 4.63, "gap_is_direct": true, "least_direct_gap_eV": 4.63, "density_g_per_cm3": 4.81, "volume_Å3_per_atom": 15.26, "magnetic_order": "none", "formation_energy_with_spin_orbit_eV_per_atom": -3.779, "band_gap_with_spin_orbit_eV": 4.31, "least_direct_gap_with_spin_orbit_eV": 4.31, "dimensions_of_bonding": 3, "is_polar": false, "nearest_neighbours_Å": {"Pa–F": 2.16, "K–F": 2.64}, "neighbours": {"K": "10 F (9 at 2.64 to 2.97 and 1 at 3.44 Å) [2 more F at 3.80 to 3.81 Å]", "Pa": "9 F at 2.16 to 2.50 Å", "F1": "1 Pa at 2.20 Å and 4 K (2 at 2.64 and 2 at 3.44 Å)", "F2": "2 Pa at 2.28 and 2.50 Å and 2 K at 2.72 and 2.97 Å", "F3": "1 Pa at 2.18 Å and 3 K (1 at 2.78, 1 at 2.90 and 1 at 2.91 Å)", "F4": "1 Pa at 2.16 Å and 3 K (1 at 2.67, 1 at 2.75 and 1 at 2.78 Å)"}, "shortest_distances_of_other_pairs_Å": {"K–K": 3.91, "K–Pa": 3.93}, "lowest_mixture_of_other_formulas": [{"formula": "K3PaF8", "space_group": "I4/mmm", "share_of_atoms": 0.6, "formation_energy_eV_per_atom": -3.665, "structure_is_by_analogy": true}, {"formula": "KPaF6", "space_group": "Cmme", "share_of_atoms": 0.4, "formation_energy_eV_per_atom": -3.898, "structure_is_from": "our own calculations"}], "energy_above_that_mixture_meV_per_atom": -9}, "measured": ["Measured at 100 K: a = 13.675 Å, b = 6.690 Å, c = 8.096 Å and β = 125.09° (Inorganic Chemistry, 2014; COD 4337361). The relaxed volume is 0.7% larger. In the measured cell, the relaxed fractional coordinates put every atom within 0.03 Å of its measured place.", "Measured: volume 15.15 Å³/atom (100 K, diffraction)."], "structure": {"cell": {"a": 13.697, "b": 6.71, "c": 8.14, "beta": 125.32}, "sites": [["K", "8f", 0.1758, 0.008, 0.2479], ["Pa", "4e", 0, 0.5243, 0.25], ["F", "4e", 0, 0.8516, 0.25], ["F", "8f", 0.0766, 0.3647, 0.068], ["F", "8f", 0.1142, 0.2768, 0.4342], ["F", "8f", 0.1783, 0.3828, 0.8539]], "relaxed_in": "r²SCAN", "before_relaxation": {"source": "a measured one from the Crystallography Open Database", "space_group": "C2/c", "cell": {"a": 13.675, "b": 6.69, "c": 8.096, "beta": 125.09}, "sites": [["K", "8f", 0.1743, 0.0072, 0.2435], ["Pa", "4e", 0, 0.5216, 0.25], ["F", "4e", 0, 0.8485, 0.25], ["F", "8f", 0.0757, 0.3655, 0.0687], ["F", "8f", 0.1141, 0.2756, 0.4351], ["F", "8f", 0.1774, 0.3841, 0.8551]]}}, "notes_on_the_results": {"notes": ["Through its 9 F, Pa shares edges with 2 Pa. That count leaves out K.", "The relaxed crystal is itself among the listed phases, one from the Materials Project, and the Materials Project or the COD lists a sample in its space group.", "No moments survive from a start with parallel spins.", "The band gap is direct, at the zone-boundary point k = (1, 0, 0). The conduction bands are as low at the zone-boundary point k = (0.5, 0.5, 0), to within 0.01 eV. Here k is in the reciprocal axes of the conventional cell."]}, "run_times": {"relaxation_and_ground_state": ["r²SCAN single point, 2 runs (20 atoms): 18 s (24 k-points) and 70 s (36 k-points, spin-polarised) on 4 vCPUs (AMD EPYC).", "r²SCAN single point (20 atoms, 135 k-points): 11 s on 16 vCPUs (AMD EPYC).", "r²SCAN relaxation (20 atoms, 36 k-points, 8 steps): 32 s on 16 vCPUs (AMD EPYC).", "r²SCAN single point with band energies, 2 runs (20 atoms, 36 k-points): 12 s (bands at 77 k-points) and 15 s (bands at 41 k-points) on 16 vCPUs (AMD EPYC).", "r²SCAN+SOC single point with band energies, 2 runs (20 atoms, 24 k-points): 39 s (bands at 11 k-points) and 7.8 min (with a search for the band edges over many further k-points) on 16 vCPUs (AMD EPYC).", "Together these used 2.6 vCPU-hours."]}}